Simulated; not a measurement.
{"formula": "GaRhF6", "space_group": "R-3", "property": "surface energy and band edges", "of": {"face": "(1 0 -1 4)", "termination": "2 F, with GaRhF2 at 0.93 Å beneath it as cut"}, "method": {"name": "r²SCAN on a slab, with HSE06 for the band edges that are marked so", "program": "dft", "known_error": "In our tests on ten faces, ionisation energies were on average 0.4 eV off in HSE06 and 0.8 in r²SCAN, and up to 1.1 and 1.7 too low (MgO), and seven faces' affinities 0.3 and 0.4 eV off on average, and up to 0.9 and 1.2; the surface energy is untested."}, "notes": ["The band edges are the crystal's own, and leave out the face's states in the gap.", "The cut breaks 5.7 Ga–F (1.89 Å) and 5.7 Rh–F (1.98 Å) bonds per nm², for the two new faces together.", "The slab is bare and stoichiometric. A learned potential (PET-OMat) chose its cut and starting positions, from which r²SCAN relaxed it, with its middle held. A reconstruction may have been missed.", "The remaining notes are on the crystal's structure and ground state.", "In our tests on compounds of Rh, Ir, Pd, Pt or Au with oxygen or a halogen, the gap in r²SCAN was typically 30 to 50% narrower than HSE06's, which may itself be too wide."], "structure": {"cell": {"a": 4.899, "c": 13.388}, "sites": [["Ga", "3a", 0, 0, 0], ["Rh", "3b", 0, 0, 0.5], ["F", "18f", 0.009, 0.3591, 0.7478]], "relaxed_in": "r²SCAN", "starting_structure": "a calculated one, made by putting other elements into a structure from the Materials Project or the Crystallography Open Database and relaxing it with the learned potential PET-OMat", "slab": {"atoms": 48, "thickness_A": 15.8, "surface_cell": {"a": 4.9, "b": 7.21, "gamma": 90.0}}}, "values": {"surface_energy_J_per_m2": 1.14, "ionisation_energy_eV": 8.69, "electron_affinity_eV": 6.44, "ionisation_energy_hse06_eV": 10.02, "electron_affinity_hse06_eV": 5.93, "gap_at_face_eV": 1.1, "filled_surface_states_above_valence_top_eV": 0.64, "empty_surface_states_below_conduction_bottom_eV": 0.5, "tensile_surface_stress_averaged_over_directions_N_per_m": 0.3, "outer_atoms_move_out_from_slab_middle_A": {"F": {"least": 0.02, "greatest": 0.45}}}, "ground_state": {"method": "r²SCAN", "program": "dft", "energy_above_hull_meV_per_atom": 25, "magnetic_order": "none"}, "run_times": {"this_property": ["The learned potential PET-OMat, first guess at the structure, which DFT may not use (8 atoms): 10 s on 4 vCPUs (AMD EPYC).", "The learned potential PET-OMat, screening and relaxations of candidate slabs, 3 runs (at most 128 atoms): from 77 s (1 face) to 7.5 min (14 faces) on 16 vCPUs, summing to 10 min.", "r²SCAN relaxation in a fixed cell, 6 runs (cell with vacuum): from 14 s (24 atoms, 16 k-points, 6 steps) to 39 s (80 atoms, 8 k-points, 5 steps) on 16 vCPUs (AMD EPYC), summing to 2.5 min.", "r²SCAN single point, 10 runs: from 11 s (24 atoms, 20 k-points, cell with vacuum) to 1.9 min (40 atoms, 132 k-points, cell with vacuum) on 16 vCPUs (AMD EPYC), summing to 4.9 min.", "r²SCAN single point, 6 runs: from 9 s (8 atoms, 140 k-points) to 20 s (32 atoms, 6 k-points, cell with vacuum) on 4 vCPUs (AMD EPYC), summing to 83 s.", "r²SCAN single point with band energies, 3 runs (cell with vacuum): from 29 s (40 atoms, 20 k-points, bands at 38 k-points) to 62 s (80 atoms, 12 k-points, bands at 29 k-points) on 16 vCPUs (AMD EPYC), summing to 2.1 min.", "r²SCAN single point with band energies, 2 runs (8 atoms, bands at 1 k-point): 5 s (98 k-points) and 6 s (100 k-points) on 4 vCPUs (AMD EPYC).", "HSE06 single point with band energies (8 atoms, 100 k-points, bands at 1 k-point): 9 s on 16 vCPUs (AMD EPYC).", "HSE06 single point, 3 runs (cell with vacuum): from 25 s (24 atoms, 9 k-points) to 84 s (48 atoms, 6 k-points) on 16 vCPUs (AMD EPYC), summing to 2.4 min.", "Together these used 6.1 vCPU-hours.", "These runs were for 4 cuts of its faces together."]}}